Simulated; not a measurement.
{"formula": "CsDySiS4", "space_group": "P2_12_12_1", "property": "electronic permittivity and Born charges", "method": {"name": "HSE06 perturbation theory, with the ions held, on the structure from r²SCAN+rVV10", "program": "our DFT code", "known_error": "In our tests of HSE06 on 19 crystals without moments, the electronic permittivity was typically 2% from the measured one, and at worst 35% too low, but no tested crystal had 4f in the core."}, "notes": ["The indices and the reflectance, at normal incidence, hold well below the gap and above the vibrations, and the polarisability is by Clausius and Mossotti's relation. A single permittivity is a mean over directions, and the single index and the reflectance follow from the mean electronic permittivity. The principal indices are listed lowest first, and the birefringence is their spread.", "Tensors have x along a and y in the plane of a and b, and a Born tensor is that of the atom at its site's listed position, with a row for each direction of the field. An element's sites are numbered in the structure's order.", "The structure's stability wasn't tested in HSE06.", "The remaining notes are on the crystal's structure and ground state.", "Dy is calculated as trivalent, with its 4f electrons held in the core, so their moment and levels are left out. Its PAW file is pslibrary's, regenerated with an added f projector that was set by agreement with VASP.", "The gap in r²SCAN+rVV10 is usually too narrow, but the 4f levels that are left out, above all Pr's and Tb's, can really lie inside a wide gap, and make the real one narrower still."], "caution": "Some of these results are doubtful; see the notes after them.", "values": {"electronic_permittivity": 4.22, "refractive_index": 2.05, "principal_refractive_indices": [1.936, 2.091, 2.128], "birefringence": 0.192, "reflectance_below_the_gap": 0.119, "electronic_polarisability_Å3_per_formula_unit": 22.7, "electronic_permittivity_tensor": [[4.53, 0, 0], [0, 4.37, 0], [0, 0, 3.75]], "born_charges_e": [{"site": "Cs", "mean": 1.46, "tensor": [[1.17, -0.01, -0.02], [-0.01, 1.29, 0.04], [-0.02, 0.05, 1.91]]}, {"site": "Dy", "mean": 3.34, "tensor": [[4.22, -0.02, 0.17], [-0.07, 3.57, -0.03], [-0.09, 0.16, 2.21]]}, {"site": "Si", "mean": 2.36, "tensor": [[2.99, -0.09, 0.04], [-0.04, 2.47, -0.41], [-0.32, -0.06, 1.6]]}, {"site": "S1", "mean": -1.76, "tensor": [[-2.33, 0.07, 0.17], [0.1, -1.18, 0.03], [0.29, 0.07, -1.79]]}, {"site": "S2", "mean": -1.76, "tensor": [[-1.9, -0.04, 0.01], [-0.04, -2.08, -0.2], [-0.02, -0.07, -1.29]]}, {"site": "S3", "mean": -1.83, "tensor": [[-1.95, 0.1, -0.2], [0.11, -2.33, 0.26], [-0.12, 0.18, -1.21]]}, {"site": "S4", "mean": -1.8, "tensor": [[-2.21, -0.36, -0.23], [-0.37, -1.76, 0.39], [-0.13, 0.2, -1.44]]}]}, "structure": {"cell": {"a": 6.3, "b": 6.656, "c": 17.561}, "sites": [["Cs", "4a", -0.0009, 0.0102, 0.0313], ["Dy", "4a", 0.2074, 0.5178, 0.7281], ["Si", "4a", 0.21, 0.0201, 0.3332], ["S", "4a", 0.0556, 0.5155, 0.0949], ["S", "4a", 0.0657, 0.7471, 0.8539], ["S", "4a", 0.1036, 0.2458, 0.8449], ["S", "4a", 0.109, 0.0742, 0.22]], "relaxed_in": "r²SCAN+rVV10", "starting_structure": "a measured one from the Crystallography Open Database"}, "ground_state": {"method": "r²SCAN+rVV10", "program": "our DFT code", "energy_above_hull_meV_per_atom": 0, "magnetic_order_without_4f_moments": "none"}, "notes_on_the_results": {"notes": ["The field's k-mesh was a little too coarse. So HSE06's response is corrected by two thirds of the change that r²SCAN shows from that mesh to a converged one, since HSE06's electronic permittivity changed by about that share in our tests. Uncorrected, the mean electronic permittivity is 4.19.", "The remaining notes are on the crystal's structure and ground state.", "An estimate puts this formula's other structure higher. It rests on a stored DFT result in our DFT code's r²SCAN, shifted by a fit to the scale of our DFT code's r²SCAN+rVV10. Only the shift depends on a structure that a learned potential relaxed."]}, "run_times": {"this_property": ["Our DFT code, HSE06 single point (28 atoms, 9 k-points): 2.7 min on 16 vCPUs (AMD EPYC).", "Our DFT code, HSE06 DFPT permittivity and Born charges with their ground state (28 atoms, 9 k-points): 16 min on 32 vCPUs (AMD EPYC).", "Our DFT code, r²SCAN DFPT permittivity and Born charges with their ground state, 2 runs (28 atoms): 1.8 min (9 k-points) and 4.4 min (12 k-points, 72-point k-mesh for the field's response in a reduced basis) on 16 vCPUs (AMD EPYC).", "Together these used 11 vCPU-hours."]}}